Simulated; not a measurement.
{"formula": "WFeP", "space_group": "Pnma", "property": "plasma frequency and Fermi velocity", "method": {"name": "r²SCAN", "program": "The DFT code and BoltzTraP2 26.3.1", "known_error": "In our tests on 28 metals, its plasma frequencies missed the measured ones by 13% in the median and were mostly too high, most of all in the magnets Fe and FeSn, at 1.7 and 2.6 times the measured."}, "notes": ["BoltzTraP2 interpolated the bands from 630 irreducible k-points. The sums over the Fermi surface are at 300 K, without spin–orbit coupling. The plasma frequency is Drude's, unscreened. All electrons are taken to have one mean free path λ, which isn't calculated. Correlations that make electrons heavier are left out.", "These are the figures of the magnetic order that is given, and can change much with that order.", "The remaining notes are on the crystal's structure and ground state.", "r²SCAN puts the magnetic metals Cr, Fe and Co too low in energy beside many of their compounds, so one that has been made can seem unstable, most of all where that element is among its competing phases."], "caution": "The crystal's structure or ground state is in some doubt; see the notes after the results.", "values": {"plasma_frequency_eV": 1.33, "rms_fermi_velocity_1e5_m_per_s": 1.41, "resistivity_times_mean_free_path_1e-16_ohm_m2": 45.1, "lowest_plasma_frequency_eV": 1.16, "highest_plasma_frequency_eV": 1.53, "resistivity_times_mean_free_path_along_best_axis_1e-16_ohm_m2": 41.4, "resistivity_times_mean_free_path_along_worst_axis_1e-16_ohm_m2": 48.6}, "structure": {"cell": {"a": 5.871, "b": 3.638, "c": 6.68}, "sites": [["W", "4c", 0.0274, 0.25, 0.1703], ["Fe", "4c", 0.1403, 0.25, 0.5643], ["P", "4c", 0.2724, 0.25, 0.8777]], "relaxed_in": "r²SCAN", "starting_structure": "a calculated one, made by putting other elements into a structure from the Materials Project or the Crystallography Open Database and relaxing it with the learned potential PET-OMat"}, "ground_state": {"method": "r²SCAN", "program": "dft", "energy_above_hull_meV_per_atom": 24, "magnetic_order": "antiferromagnetic", "kind_of_order_is_decided_in_this_method": false}, "notes_on_the_results": {"notes": ["The plasma frequency is 1.53 eV along c, 1.26 along b and 1.16 along a, with a root mean square of 1.33. On their own k-mesh, these sums have 0.41 states per eV and atom at the Fermi level.", "The resistivity times λ is 41.4 × 10⁻¹⁶ Ω m² along c, 45.9 along b and 48.6 along a, with a harmonic mean of 45.1.", "The remaining notes are on the crystal's structure and ground state.", "The magnetic order is undecided, since the lowest states are too close to rank with confidence. DFT often gives a metal weak moments that the real one lacks, so this one's may not be real."]}, "run_times": {"this_property": ["r²SCAN single point with band energies, 5 runs (12 atoms, 600 k-points, spin-polarised): from 44 s (bands at 105 k-points) to 78 s (bands at 320 k-points) on 16 vCPUs, summing to 5.1 min.", "BoltzTraP2, band interpolation and Boltzmann transport, 3 runs (12 atoms, 10 bands): from 3 s (105 irreducible k-points) to 5 s (630 irreducible k-points) on 4 vCPUs (Intel Xeon), summing to 12 s.", "Together these used 82 vCPU-minutes."]}}